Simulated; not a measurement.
{"material": "amorphous Ta₅₀Bi₂₆Al₁₄W₁₀ oxide", "family": "optical oxide films and glasses", "design": {"base": "Ta", "second": "Bi", "second_percent": 26, "third": "W", "third_percent": 10, "fourth": "Al", "fourth_percent": 14}, "nominal_atomic_percent": {"Al": 4.44, "Bi": 8.25, "O": 68.25, "Ta": 15.87, "W": 3.17}, "method": "One cell of this glass, which learned potentials quenched from the melt and DFT then relaxed. One cell's values scatter about the glass's. Springs kept the hot anions from pairing. So fast a quench leaves more disorder than a real glass has, and the composition may really crystallise or unmix. VASP then calculated the cells in r²SCAN+rVV10 at one k-point, without spin. A cell counts as relaxed if no force is over 0.15 eV/Å. A learned potential proposes how the ions follow a strain or a field, and directions in which it slides are pinned. That can leave one cell's modulus a fifth too high. The moduli are Voigt's averages, an upper bound. Neighbours are counted within 1.32 times the cation's usual distance to its three nearest anions, and their means are over the cations. The mean bond length averages each kind of bond's median. The formation energy is from the elements' crystals and molecules, whose runs had their own cutoff and k-meshes, with no correction. The electrons' responses are plain r²SCAN's. The spectrum is of independent electrons on a finer mesh, with the empty bands raised by HSE06's shift. Tauc's line is fitted where α is 30,000 to 200,000 per cm, and no gap is given where it ends well below the cells' lowest transitions. The index is at 633 nm, from ε∞ in a finite field, with that spectrum's dispersion.", "check_against_measurements": {"summary": "Against measurements on dense films and bulk glasses of oxides and oxynitrides, this method's mean error, and its root-mean-square error in a change, were: density 1% low and 5% (45 cases); Young's modulus 18% low and 21% (29 cases); index 1% high and 3% (34 cases); dielectric constant κ 3% low and 37% (76 cases); Tauc gap 13% low and 23% (31 cases, and 1 with no value). Over amorphous materials of all sorts, they were 1% high and 2% for 50 bond lengths, and 1% high and 13% for 53 coordination numbers. No formation energy or thermal conductivity was compared.", "properties": {"density": {"bar": "met", "least_change_taken_as_resolved": "12%"}, "Young's modulus": {"bar": "missed, with an error in a change of 21% (23% among films), against a bar of 11% and 64% for predicting no change", "least_change_taken_as_resolved": "26%"}, "refractive index": {"bar": "missed, with an error in a change of 4.1% among films, against a bar of 3.5% and 19% for predicting no change", "least_change_taken_as_resolved": "7%"}, "dielectric constant κ": {"bar": "missed, with an error in a change of 37% (45% among films), against a bar of 15% and 90% for predicting no change", "least_change_taken_as_resolved": "57%"}, "Tauc gap": {"bar": "missed, with an error in a change of 23%, against a bar of 9% and 39% for predicting no change", "least_change_taken_as_resolved": "26%"}, "mean bond length": {"bar": "missed, with an error in a change of 2.7% among films, against a bar of 2% and 22% for predicting no change", "least_change_taken_as_resolved": "4%"}, "mean coordination number": {"bar": "missed, with an error in a change of 13% (15% among films), against a bar of 10% and 69% for predicting no change", "least_change_taken_as_resolved": "17%"}}}, "atoms_in_the_cell": {"Al": 4, "Bi": 8, "O": 67, "Ta": 16, "W": 3}, "density_g_per_cm3": 7.112, "youngs_modulus_gpa": 61.015, "mean_coordination": 5.419, "mean_bond_length_angstrom": 2.016, "formation_energy_ev_per_atom": -2.59, "bulk_modulus_gpa": 52.832, "shear_modulus_gpa": 23.332, "failures": [], "structure_from_the_learned_potential": {"cubic_cell_side_angstrom": 11.583, "positions_angstrom": {"Al": [[0.312, 0.137, 4.527], [4.446, 1.601, 1.933], [8.656, 3.454, 10.913], [6.059, 10.333, 0.847]], "Bi": [[10.788, 5.271, 1.308], [1.669, 6.29, 3.666], [5.932, 6.657, 6.507], [8.86, 8.965, 7.87], [10.88, 9.847, 2.192], [0.896, 6.704, 8.137], [11.508, 3.799, 5.038], [9.522, 0.846, 6.321]], "O": [[3.086, 10.208, 11.377], [11.528, 3.481, 2.446], [2.005, 3.427, 4.759], [9.48, 8.084, 11.002], [6.663, 0.724, 4.753], [7.704, 6.821, 1.101], [4.641, 7.516, 5.07], [1.966, 9.294, 6.28], [8.724, 0.859, 10.676], [1.749, 4.091, 9.592], [0.273, 11.072, 9.943], [6.314, 9.346, 4.013], [8.833, 10.861, 4.034], [6.437, 7.526, 10.685], [5.387, 8.757, 1.384], [7.272, 8.237, 6.472], [4.798, 11.433, 1.396], [11.209, 8.394, 7.738], [1.751, 4.843, 0.788], [4.159, 2.82, 9.168], [0.709, 4.365, 7.019], [10.814, 5.616, 8.853], [7.731, 10.673, 6.442], [3.514, 11.026, 8.534], [6.276, 1.835, 2.135], [4.651, 1.534, 6.268], [5.804, 6.659, 2.698], [9.718, 0.266, 8.365], [1.211, 9.903, 1.515], [8.774, 5.228, 10.834], [0.287, 2.053, 8.781], [0.207, 9.801, 4.074], [11.258, 0.361, 2.799], [2.025, 0.45, 4.773], [6.62, 0.717, 8.202], [2.325, 1.11, 10.086], [8.22, 7.051, 8.807], [3.754, 6.722, 0.351], [7.072, 2.954, 10.382], [7.449, 10.895, 1.768], [11.106, 1.253, 0.213], [0.534, 7.274, 5.273], [7.232, 5.922, 4.796], [5.33, 1.36, 10.809], [11.187, 11.038, 6.089], [1.479, 6.743, 10.268], [8.67, 8.05, 3.555], [8.998, 1.746, 2.969], [4.075, 4.891, 10.214], [9.912, 2.972, 9.794], [2.108, 9.039, 8.914], [4.175, 2.967, 0.793], [5.938, 4.953, 0.278], [3.665, 9.975, 3.316], [2.606, 0.894, 1.849], [4.353, 7.881, 7.77], [4.846, 10.319, 6.384], [9.374, 3.168, 0.875], [4.123, 2.001, 3.639], [3.062, 7.525, 2.833], [2.399, 2.157, 7.197], [9.657, 8.814, 5.854], [9.266, 5.28, 2.834], [6.584, 10.601, 10.749], [9.814, 3.298, 6.961], [0.133, 6.813, 2.401], [11.2, 1.753, 5.067]], "Ta": [[10.969, 3.805, 8.285], [7.993, 9.418, 4.829], [7.446, 0.722, 2.992], [2.158, 10.681, 9.868], [7.854, 6.437, 3.145], [10.553, 1.999, 1.851], [5.951, 0.214, 6.449], [4.682, 8.359, 3.386], [0.074, 9.002, 5.879], [3.069, 1.918, 5.121], [6.902, 0.722, 10.079], [3.439, 9.412, 7.438], [10.579, 0.976, 9.89], [2.915, 10.717, 1.701], [5.702, 6.776, 0.735], [5.165, 3.364, 10.903]], "W": [[8.239, 6.943, 10.617], [2.602, 5.599, 11.046], [2.41, 2.488, 8.928]]}}, "structure_relaxed_by_dft": {"cubic_cell_side_angstrom": 11.372, "positions_angstrom": {"Al": [[0.35, 0.017, 4.164], [4.092, 2.374, 1.745], [8.415, 3.148, 10.583], [6.184, 9.707, 0.431]], "Bi": [[10.301, 4.957, 1.172], [1.461, 6.037, 3.423], [6.037, 6.548, 6.869], [9.073, 8.764, 8.204], [11.053, 9.142, 1.924], [1.186, 6.681, 8.249], [10.784, 3.731, 4.632], [9.446, 0.533, 6.02]], "O": [[3.47, 10.092, 11.046], [11.148, 3.258, 2.402], [1.502, 3.538, 5.103], [9.13, 7.723, 10.704], [6.309, 0.394, 4.176], [7.472, 6.48, 1.349], [4.467, 7.74, 5.593], [2.041, 8.796, 6.261], [8.252, 1.252, 10.32], [1.731, 3.601, 10.241], [0.444, 10.772, 9.8], [6.356, 8.981, 3.971], [8.978, 10.648, 4.254], [6.353, 7.984, 11.097], [4.867, 8.619, 1.555], [7.405, 8.08, 6.52], [5.243, 11.017, 1.31], [11.21, 8.295, 7.819], [1.519, 4.878, 1.332], [4.023, 3.108, 8.663], [1.339, 3.983, 7.795], [10.643, 5.563, 8.44], [7.389, 10.668, 6.277], [3.578, 10.707, 8.208], [5.829, 2.061, 1.889], [4.594, 1.846, 5.621], [5.591, 6.588, 2.983], [9.46, 11.021, 8.468], [1.666, 9.627, 1.457], [8.627, 5.001, 10.694], [0.304, 1.788, 8.567], [0.334, 9.495, 3.961], [11.185, 0.092, 2.455], [1.965, 0.727, 4.256], [6.227, 1.05, 7.787], [2.501, 1.046, 9.695], [7.411, 6.675, 8.861], [3.628, 6.268, 0.748], [6.843, 3.289, 9.71], [7.536, 10.328, 1.435], [10.579, 0.969, 0.164], [0.267, 7.003, 5.211], [7.123, 5.69, 4.97], [5.107, 1.756, 10.59], [11.365, 10.972, 5.905], [1.275, 6.361, 10.404], [8.729, 7.78, 3.814], [8.46, 1.337, 2.528], [3.774, 5.217, 9.798], [9.836, 2.875, 9.553], [2.351, 8.653, 8.829], [3.937, 3.638, 0.484], [5.972, 5.395, 11.068], [3.75, 10.004, 3.438], [3.0, 0.973, 1.56], [4.855, 7.942, 8.13], [4.628, 10.294, 6.032], [9.191, 3.07, 0.803], [3.528, 2.979, 3.298], [2.931, 7.444, 3.258], [2.454, 1.751, 6.931], [9.628, 9.036, 6.132], [9.093, 5.034, 2.996], [6.332, 10.549, 10.199], [9.96, 3.231, 6.652], [0.026, 6.992, 2.231], [10.56, 1.627, 4.302]], "Ta": [[10.853, 3.735, 8.181], [7.949, 9.229, 4.949], [6.757, 0.486, 2.359], [2.344, 10.404, 9.635], [7.723, 6.282, 3.35], [10.192, 1.656, 1.933], [5.728, 0.374, 6.026], [4.524, 8.306, 3.747], [0.194, 8.76, 5.776], [2.828, 2.219, 4.848], [6.491, 0.926, 9.657], [3.692, 9.036, 7.232], [10.427, 0.777, 9.674], [3.321, 10.534, 1.608], [5.376, 6.804, 1.057], [5.044, 3.781, 10.277]], "W": [[7.764, 6.615, 10.61], [2.375, 5.098, 11.12], [2.329, 2.437, 8.554]]}}, "run_times": ["melt and quench on the learned potential PET-MAD-S 1.6 (with VASP's single points, to correct its pressure), 6 runs (97 to 102 atoms): 7,405 to 8,192 s each on 4 vCPUs (Intel Xeon).", "r²SCAN+rVV10 relaxation in VASP, 6 runs (97 to 102 atoms): 479 to 2,068 s each on 16 vCPUs (AMD EPYC, Intel Xeon).", "r²SCAN response to a field in VASP, 4 runs (97 to 98 atoms): 1,510 to 2,679 s each on 16 vCPUs (AMD EPYC, Intel Xeon).", "r²SCAN response to a field in VASP (again, by damped steps, as the Born charges had missed their sum rule), 4 runs (97 to 98 atoms): 1,544 to 4,349 s each on 16 vCPUs (AMD EPYC, Intel Xeon).", "r²SCAN+rVV10 force constants in VASP, 4 runs (97 to 98 atoms): 638 to 776 s each on 16 vCPUs (AMD EPYC).", "r²SCAN+rVV10 elastic constants in VASP, 6 runs (97 to 102 atoms): 943 to 1,575 s each on 16 vCPUs (AMD EPYC, Intel Xeon).", "HSE06 levels in VASP, 4 runs (97 to 98 atoms): 185 to 318 s each on 16 vCPUs (AMD EPYC).", "r²SCAN optical spectrum in VASP, 4 runs (97 to 98 atoms): 482 to 813 s each on 16 vCPUs (AMD EPYC, Intel Xeon)."]}